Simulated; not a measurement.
{"formula": "SrRh2P2", "space_group": "P3_221", "property": "relaxed structure and formation energy", "method": {"name": "r²SCAN", "program": "our DFT code", "known_error": "On compounds other than oxides and halides in our tests, it missed measured formation enthalpies by 0.06 eV per atom and volumes by 1.6% on average. Its competing phases and elements may have used any of our builds. Put on one zero, their energies agreed within 0.13 meV per atom in nine of ten, but about one magnetic run in fifty ended in another state."}, "notes": ["A learned potential took the relaxation's first steps, and DFT finished it. No distortion of lower symmetry was looked for, except any that an order of spins or orbitals brings, so the crystal may be unstable against one.", "The hull is built from a list of measured and predicted phases of these elements, in the same method. Most of those were relaxed by a learned potential and then loosely by DFT, which in a few left the potential's cell as it was.", "In our tests the cohesive energies of 22 transition metals missed by 0.4 eV per atom on average, and a compound carries its elements' errors in proportion.", "A label such as Rh1 counts that element's sites, in the structure's order.", "The formation energy is relative to fcc Sr (ferromagnetic in r²SCAN, unlike the real metal; the moments lower that metal by about 8 meV per Sr atom), fcc Rh and black P (measured enthalpies usually start from red P or else from white P, which lies higher)."], "caution": "Some of these results are doubtful; see the notes after them.", "values": {"formation_energy_eV_per_atom": -1.105, "energy_above_hull_meV_per_atom": 0, "cohesive_energy_eV_per_atom": 4.99, "band_gap_eV": 0.18, "gap_is_direct": false, "least_direct_gap_eV": 0.4, "density_g_per_cm3": 6.39, "volume_Å3_per_atom": 18.47, "magnetic_order": "none", "dimensions_of_bonding": 3, "is_polar": false, "nearest_neighbours_Å": {"Rh–P": 2.28, "Sr–P": 3.07}, "neighbours": {"Sr": "6 P (2 at 3.07, 2 at 3.09 and 2 at 3.16 Å)", "Rh1": "4 P (2 at 2.32 and 2 at 2.40 Å) and 2 Rh at 2.78 Å [RhP₄, with angles of 82, 118, 125 and 130°]", "Rh2": "4 P (2 at 2.28 and 2 at 2.31 Å) [RhP₄, with angles of 84, 91, 116 and 127°]", "P": "4 Rh at 2.28 to 2.40 Å and 3 Sr (1 at 3.07, 1 at 3.09 and 1 at 3.16 Å)"}, "shortest_distances_of_other_pairs_Å": {"Sr–Rh": 3.18}, "lowest_mixture_of_other_formulas": [{"formula": "Sr2Rh7P6", "space_group": "P-42_1m", "share_of_atoms": 0.75, "formation_energy_eV_per_atom": -1.004, "structure_is_from": "the Materials Project"}, {"formula": "SrRhP", "space_group": "P2_13", "share_of_atoms": 0.15, "formation_energy_eV_per_atom": -1.155, "structure_is_by_analogy": true}, {"formula": "SrP", "space_group": "P-62m", "share_of_atoms": 0.1, "formation_energy_eV_per_atom": -1.251, "structure_is_from": "the Materials Project"}], "energy_above_that_mixture_meV_per_atom": -54}, "structure": {"cell": {"a": 6.732, "c": 7.057}, "sites": [["Sr", "3a", 0.4005, 0, "2/3"], ["Rh", "3a", 0.8722, 0, "2/3"], ["Rh", "3b", 0.4838, 0, "1/6"], ["P", "6c", 0.1195, 0.7817, 0.0415]], "relaxed_in": "r²SCAN", "before_relaxation": {"source": "a calculated one from the Open Quantum Materials Database", "space_group": "P3_221", "cell": {"a": 6.782, "c": 7.084}, "sites": [["Sr", "3a", 0.3997, 0, "2/3"], ["Rh", "3a", 0.8715, 0, "2/3"], ["Rh", "3b", 0.4823, 0, "1/6"], ["P", "6c", 0.1181, 0.7808, 0.0413]]}}, "notes_on_the_results": {"notes": ["With a gap as narrow as this crystal's, r²SCAN can put the wrong valley lowest, as it does in Ge.", "Through its 6 P, Sr shares edges with 2 Sr and 8 Rh, and corners with 8 Sr (Sr–P–Sr 88 to 143°) and 8 Rh. Through its 4 P, Rh1 shares edges with 4 Sr and 4 Rh, and corners with 4 Sr and 4 Rh (Rh–P–Rh 128 to 139°). Through its 4 P, Rh2 shares edges with 4 Sr and 2 Rh, and corners with 4 Sr and 8 Rh (Rh–P–Rh 127 to 139°).", "An estimate puts this formula's other structure higher. It rests on a stored DFT result in ABINIT's r²SCAN, shifted by a fit to the scale of our DFT code's r²SCAN. Only the shift depends on a structure that a learned potential relaxed. The nearest is in space group I4/mmm, and is estimated to lie about 55 meV per atom higher.", "The relaxed crystal is itself among the listed phases, one built by analogy with a form of SrIr₂P₂.", "No moments survive from a start with parallel spins.", "The band gap is indirect, from a point near k = (0.3, 0, 0.04) to Γ. The least direct gap lies at a point near k = (0.21, 0, 0.09). Here k is in the reciprocal axes of the conventional cell.", "In r²SCAN, a gap as narrow as this crystal's is often half the real one, or less."]}, "run_times": {"relaxation_and_ground_state": ["The learned potential PET-MAD, first guess at the structure, which DFT may not use (15 atoms): 14 s on 4 vCPUs (Intel Xeon).", "Our DFT code, r²SCAN single point, 4 runs (15 atoms): from 9 s (4×4×4 k-mesh, light settings) to 17 s (144 k-points) on 4 vCPUs (AMD EPYC), summing to 53 s.", "Our DFT code, r²SCAN relaxation (15 atoms, 100 k-points, 5 steps): 9 s on 16 vCPUs (Intel Xeon).", "Our DFT code, r²SCAN single point with band energies (15 atoms, 5×5×5 k-mesh, bands at 75 k-points): 14 s on 16 vCPUs (AMD EPYC).", "Our DFT code, r²SCAN single point with band energies, 2 runs (15 atoms, 5×5×5 k-mesh): 18 s (bands at 11 k-points) and 25 s (bands at 25 k-points) on 4 vCPUs (AMD EPYC).", "Together these used 13 vCPU-minutes."]}}